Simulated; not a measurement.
{"formula": "Tl2OsI2Br4", "space_group": "C2/m", "property": "effective masses", "method": {"name": "r²SCAN+rVV10 without spin–orbit coupling or phonons, as the bare bands' conductivity masses, averaged over each edge's carriers at 300 K", "program": "The DFT code and BoltzTraP2 26.3.1", "known_error": "We have no test on magnets, whose masses depend strongly on the functional."}, "notes": ["A carrier's mass is the harmonic mean over directions.", "The distance to the next band is the least at one k-point, among the states within 0.1 eV of the edge.", "Spin–orbit coupling on its heavy atoms can change the masses markedly.", "The moments are held in their order, which a real crystal may have lost at 300 K. Another order, even of nearly the same energy, can halve or double a heavy mass.", "The remaining notes are on the crystal's structure and ground state.", "The crystal's structure is within 0.1 Å of space group I4/m.", "Without a U, the gap in r²SCAN+rVV10 of a compound with moments on an open d shell can be several times too narrow.", "The magnetic orders were compared without spin–orbit coupling, which is strong on Os, and can change which is lowest.", "r²SCAN+rVV10 can choose the wrong magnetic order, or give one to a crystal that really has none."], "caution": "Some of these results are doubtful; see the notes after them.", "structure": {"cell": {"a": 10.094, "b": 11.21, "c": 7.109, "beta": 135.09}, "sites": [["Tl", "4h", 0, 0.2469, 0.5], ["Os", "2a", 0, 0, 0], ["I", "4g", 0, 0.2402, 0], ["Br", "4i", 0.189, 0, 0.8954], ["Br", "4i", 0.2932, 0, 0.4831]], "relaxed_in": "r²SCAN+rVV10", "starting_structure": "a calculated one from the Alexandria database"}, "values": {"electron_mass_mₑ": 1.7, "electron_masses_by_direction_mₑ": {"at 9° from c": 1.1, "along b": 2.2, "at 9° from the normal to the bc plane": 2.6}, "electron_density_of_states_mass_mₑ": 1.6, "effective_density_of_conduction_states_at_300_K_per_cm3": 4.9e+19, "distance_to_the_next_conduction_band_of_its_spin_eV": 0.18, "hole_mass_mₑ": 2.1, "hole_masses_by_direction_mₑ": {"at 2° from the normal to the ab plane": 1.2, "along b": 2.1, "at 2° from a": 8.0}, "hole_density_of_states_mass_mₑ": 3.0, "effective_density_of_valence_states_at_300_K_per_cm3": 1.3e+20, "distance_to_the_next_valence_band_of_its_spin_eV": 0.34}, "ground_state": {"method": "r²SCAN+rVV10", "program": "dft", "energy_above_hull_meV_per_atom": 18, "magnetic_order": "antiferromagnetic"}, "notes_on_the_results": {"notes": ["The gap of these bands, 0.10 eV, is well under HSE06's, 0.90, so their edges may be other states than the real ones, or have other shapes.", "The magnetic cell is twice as large as the crystal's primitive cell. That folds the bands, so the next band can be the same one, brought from another wavevector."]}, "run_times": {"this_property": ["r²SCAN+rVV10 single point with band energies, 5 runs (18 atoms, 192 k-points, spin-polarised): from 1.8 min (bands at 50 k-points) to 4.5 min (bands at 320 k-points) on 16 vCPUs (Intel Xeon), summing to 16 min.", "BoltzTraP2, band interpolation and Boltzmann transport (18 atoms, 8 bands, 567 irreducible k-points): 5 s on 4 vCPUs (AMD EPYC).", "Together these used 4.3 vCPU-hours."]}}